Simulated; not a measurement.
{"formula": "VNiRhZn", "space_group": "P4mm", "property": "relaxed structure and formation energy", "method": {"name": "r²SCAN", "program": "dft", "known_error": "On magnetic metals in our tests, it missed measured formation enthalpies by 0.08 eV per atom and volumes by 2% on average. Its competing phases and elements may have used any of our builds. Put on one zero, their energies agreed within 0.13 meV per atom in nine of ten, but about one magnetic run in fifty ended in another state."}, "notes": ["A learned potential took the relaxation's first steps, and DFT finished it. No distortion of lower symmetry was looked for, except any that an order of spins or orbitals brings, so the crystal may be unstable against one.", "The hull is built from a list of measured and predicted phases of these elements, in the same method. Most of those were relaxed by a learned potential and then loosely by DFT, which in a few left the potential's cell as it was.", "In our tests the cohesive energies of 22 transition metals missed by 0.4 eV per atom on average, and a compound carries its elements' errors in proportion.", "The states at the Fermi level are averaged over about 0.1 eV.", "The formation energy is relative to bcc V, ferromagnetic fcc Ni, fcc Rh and hcp Zn.", "Our list of phases has no other structure of this formula, so none was compared.", "r²SCAN can give a metal moments that are too large, or that the real one lacks, and can choose the wrong order."], "caution": "Some of these results are doubtful; see the notes after them.", "values": {"formation_energy_eV_per_atom": -0.33, "energy_above_hull_meV_per_atom": 53, "cohesive_energy_eV_per_atom": 4.39, "band_gap_eV": 0.0, "states_at_fermi_level_per_eV_per_atom": 0.7, "unenhanced_sommerfeld_coefficient_mJ_per_K2_per_mol_of_atoms": 1.65, "density_g_per_cm3": 9.04, "volume_Å3_per_atom": 12.76, "magnetic_order": "ferromagnetic", "kind_of_order_is_decided_in_this_method": false, "net_moment_μB_per_formula_unit": 2.03, "dimensions_of_bonding": 3, "is_polar": true, "nearest_neighbours_Å": {"Ni–Zn": 2.49, "V–Ni": 2.53, "V–Rh": 2.54}, "neighbours": {"V": "4 Ni at 2.53 Å, 4 Rh at 2.54 Å, 1 Zn at 2.85 Å and 4 V at 2.93 Å", "Ni": "4 Zn at 2.49 Å, 4 V at 2.53 Å, 4 Ni at 2.93 Å and 1 Rh at 2.93 Å", "Rh": "4 V at 2.54 Å, 4 Zn at 2.64 Å, 4 Rh at 2.93 Å and 1 Ni at 2.93 Å", "Zn": "4 Ni at 2.49 Å, 4 Rh at 2.64 Å, 1 V at 2.85 Å and 4 Zn at 2.93 Å"}, "lowest_mixture_of_other_formulas": [{"formula": "VRh3Zn2", "space_group": "Cmmm", "share_of_atoms": 0.429, "formation_energy_eV_per_atom": -0.531, "structure_is_by_analogy": true}, {"formula": "VNi2", "space_group": "Immm", "share_of_atoms": 0.214, "formation_energy_eV_per_atom": -0.226, "structure_is_from": "the Materials Project"}, {"formula": "NiZn", "space_group": "P4/mmm", "share_of_atoms": 0.214, "formation_energy_eV_per_atom": -0.254, "structure_is_from": "the Materials Project"}, {"formula": "V3Rh", "space_group": "Pm-3n", "share_of_atoms": 0.143, "formation_energy_eV_per_atom": -0.365, "structure_is_from": "the Materials Project"}], "energy_above_that_mixture_meV_per_atom": 53}, "structure": {"cell": {"a": 2.929, "c": 5.95}, "sites": [["V", "1a", 0, 0, 0], ["Ni", "1b", 0.5, 0.5, 0.2452], ["Rh", "1b", 0.5, 0.5, 0.7528], ["Zn", "1a", 0, 0, 0.4782]], "relaxed_in": "r²SCAN", "before_relaxation": {"source": "a calculated one from the Alexandria database", "space_group": "P4mm", "cell": {"a": 2.751, "c": 6.905}, "sites": [["V", "1a", 0, 0, 0], ["Ni", "1b", 0.5, 0.5, 0.242], ["Rh", "1b", 0.5, 0.5, 0.7495], ["Zn", "1a", 0, 0, 0.4823]]}}, "notes_on_the_results": {"notes": ["The crystal's relaxation moved far from the starting structure.", "The magnetic order is undecided, since the lowest states are too close to rank with confidence."]}, "run_times": {"relaxation_and_ground_state": ["The learned potential PET-OMat, first guess at the structure, which DFT may not use (4 atoms): 10 s on 4 vCPUs (AMD EPYC).", "r²SCAN single point, 18 runs: from 6 s (8 atoms, 98 k-points, spin-polarised) to 47 s (8 atoms, 512 k-points, spin-polarised, light settings) on 4 vCPUs (AMD EPYC), summing to 4.6 min.", "r²SCAN single point, 7 runs (spin-polarised): from 12 s (8 atoms, 500 k-points, light settings) to 25 s (16 atoms, 288 k-points, light settings) on 16 vCPUs (AMD EPYC), summing to 2.0 min.", "r²SCAN relaxation, 2 runs (4 atoms, spin-polarised): 14 s (810 k-points, 3 steps) and 28 s (726 k-points, 10 steps) on 4 vCPUs (AMD EPYC).", "r²SCAN relaxation, 10 runs (spin-polarised): from 12 s (8 atoms, 507 k-points, 4 steps) to 44 s (8 atoms, 2,048 k-points, 6 steps) on 16 vCPUs, summing to 4.3 min.", "r²SCAN single point with band energies (4 atoms, 4,096 k-points, bands at 364 k-points, spin-polarised): 16 s on 16 vCPUs (AMD EPYC).", "Together these used 2.1 vCPU-hours."]}}